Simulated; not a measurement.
{"formula": "Rb3RuF6", "space_group": "P-1", "property": "Bader charges", "method": {"name": "r²SCAN, with Bader's analysis of the density", "program": "our DFT code", "known_error": "In our tests on over 100 crystals, our DFT code's and VASP's mean charges of an element differed by 0.01 e in the median, and by about 0.3 e at most, in perchlorates, where our DFT code's match a calculation with all the electrons."}, "notes": ["A Bader charge is not an oxidation state: in a salt it's usually smaller, and in an alloy it also counts how the atoms share the space.", "Our own script averages the atoms' charges, and gives any maximum of the density on a bond between two like atoms of a non-metal or metalloid to those atoms.", "The remaining notes are on the crystal's structure and ground state.", "r²SCAN can choose the wrong magnetic order, or give one to a crystal that really has none."], "caution": "The crystal's structure or ground state is in some doubt; see the notes after the results.", "structure": {"cell": {"a": 6.163, "b": 6.289, "c": 6.592, "alpha": 61.04, "beta": 62.5, "gamma": 62.08}, "sites": [["Rb", "1a", 0, 0, 0], ["Rb", "2i", 0.2574, 0.234, 0.2695], ["Ru", "1h", 0.5, 0.5, 0.5], ["F", "2i", 0.2082, 0.3645, 0.6466], ["F", "2i", 0.2745, 0.7676, 0.6695], ["F", "2i", 0.3825, 0.7402, 0.2081]], "relaxed_in": "r²SCAN", "starting_structure": "a calculated one from the Alexandria database"}, "values": {"mean_charges_e": {"Rb": 0.91, "Ru": 1.78, "F": -0.75}, "mean_basin_volumes_Å3": {"Rb": 26.2, "Ru": 12.3, "F": 16.1}}, "ground_state": {"method": "r²SCAN", "program": "our DFT code", "energy_above_hull_meV_per_atom": 14, "magnetic_order": "ferromagnetic", "kind_of_order_is_decided_in_this_method": false}, "notes_on_the_results": {"notes": ["The remaining notes are on the crystal's structure and ground state.", "Only estimates put some other structures of this formula higher, so one may still be lower. They rest partly on a stored DFT result in VASP's r²SCAN+rVV10, shifted by a fit to the scale of our DFT code's r²SCAN, and partly on a structure that a learned potential relaxed, and DFT didn't.", "The magnetic order is undecided, since the lowest states are too close to rank with confidence.", "The gap depends on the order: in r²SCAN and on the same k-points, another state, with opposed spins and no net moment, has a gap that is 0.06 eV wider.", "Without a U, the gap in r²SCAN of a compound with moments on an open d shell can be several times too narrow.", "The ground state leaves out spin–orbit coupling, which is strong on Ru, and can change or remove the moments, and with them the order and any gap."]}, "run_times": {"this_property": ["Our DFT code, r²SCAN single point with Bader charges (10 atoms, 210 k-points, spin-polarised): 58 s on 16 vCPUs (Intel Xeon)."]}}